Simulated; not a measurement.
{"formula": "Ca2MnCu3Ge4", "space_group": "P-4m2", "property": "plasma frequency and Fermi velocity", "method": {"name": "r²SCAN", "program": "The DFT code and BoltzTraP2 26.3.1", "known_error": "In our tests on 28 metals, its plasma frequencies missed the measured ones by 13% in the median and were mostly too high, most of all in the magnets Fe and FeSn, at 1.7 and 2.6 times the measured."}, "notes": ["BoltzTraP2 interpolated the bands from 288 irreducible k-points. The sums over the Fermi surface are at 300 K, without spin–orbit coupling. The plasma frequency is Drude's, unscreened. All electrons are taken to have one mean free path λ, which isn't calculated. Correlations that make electrons heavier are left out.", "These are the figures of the magnetic order that is given, and can change much with that order.", "The remaining notes are on the crystal's structure and ground state.", "r²SCAN can give a metal moments that are too large, or that the real one lacks, and can choose the wrong order."], "caution": "The crystal's structure or ground state is in some doubt; see the notes after the results.", "values": {"plasma_frequency_eV": 5.0, "rms_fermi_velocity_1e5_m_per_s": 7.04, "resistivity_times_mean_free_path_1e-16_ohm_m2": 15.5, "lowest_plasma_frequency_eV": 3.53, "highest_plasma_frequency_eV": 5.59, "resistivity_times_mean_free_path_along_best_axis_1e-16_ohm_m2": 12.5, "resistivity_times_mean_free_path_along_worst_axis_1e-16_ohm_m2": 29.6, "spin_polarisation_of_current_percent": 28}, "structure": {"cell": {"a": 4.099, "c": 10.491}, "sites": [["Ca", "2g", 0, 0.5, 0.2517], ["Mn", "1a", 0, 0, 0], ["Cu", "1b", 0.5, 0.5, 0], ["Cu", "2g", 0, 0.5, 0.6337], ["Ge", "1c", 0.5, 0.5, 0.5], ["Ge", "1d", 0, 0, 0.5], ["Ge", "2g", 0, 0.5, 0.8637]], "relaxed_in": "r²SCAN", "starting_structure": "a calculated one from the Alexandria database"}, "ground_state": {"method": "r²SCAN", "program": "dft", "energy_above_hull_meV_per_atom": 39, "magnetic_order": "ferromagnetic", "kind_of_order_is_decided_in_this_method": false}, "notes_on_the_results": {"notes": ["The plasma frequency is 5.59 eV in the ab plane and 3.53 along c, with a root mean square of 5.00.", "The resistivity times λ is 12.5 × 10⁻¹⁶ Ω m² in the ab plane and 29.6 along c, with a harmonic mean of 15.5.", "The mean plasma frequency is 4.00 eV for the majority spin and 3.01 eV for the minority spin, which add in squares. In these sums the two spins have 0.20 and 0.14 states per eV and atom, with root-mean-square velocities of 7.25 and 6.71 × 10⁵ m/s. With one relaxation time, the current's spin polarisation is 28%, in favour of the majority spin.", "The remaining notes are on the crystal's structure and ground state.", "The magnetic order is undecided, since the lowest states are too close to rank with confidence."]}, "run_times": {"this_property": ["r²SCAN single point with band energies, 5 runs (10 atoms, 576 k-points, spin-polarised): from 20 s (bands at 50 k-points) to 53 s (bands at 320 k-points) on 16 vCPUs (AMD EPYC), summing to 3.2 min.", "BoltzTraP2, band interpolation and Boltzmann transport, 3 runs (10 atoms, 10 bands): from 11 s (126 irreducible k-points) to 14 s (288 irreducible k-points) on 4 vCPUs (AMD EPYC), summing to 37 s.", "Together these used 54 vCPU-minutes."]}}